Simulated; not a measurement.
{"formula": "La2ScAlO6", "space_group": "P2_1/c", "property": "point defect", "of": {"defect": "Mg on La's site"}, "method": {"name": "r²SCAN supercell at one k-point, searched from several starting structures in PBEsol, corrected for its size, and set against HSE06's band edges", "program": "VASP 6.6.1, with our DFT code for the band edges and the permittivity, and pydefect 0.10.1 for the correction", "known_error": "Twenty-four acceptors' levels were 0.26 eV from measured ones on average, and mostly too deep, and localised holes were up to 0.8 eV too deep; formation energies were 0.5 eV off for Schottky and Frenkel pairs, nearly all in halides, and a like calculation of neutral oxygen vacancies was 0.8 eV off."}, "notes": ["Charges from +1 to −1 were calculated, in a supercell of 80 atoms whose images lie 11.1 Å apart. There, at one mean-value k-point, away from Γ, VASP relaxed ten defect structures with PBEsol, and then, with r²SCAN, the best at each charge that the defect held. A relaxation stops, often at its first step in the second functional, once it is predicted to gain under 4 meV more in the first or 8 meV in the second, and that gain is counted. One that runs out of steps may have up to 50 meV left. The size correction (after Kumagai and Oba) uses a static permittivity of 26 to 30 by axis.", "The remaining notes are on the crystal's structure and ground state.", "The gap in r²SCAN is typically 20 to 30% too narrow, by our tests."], "caution": "Some of these results are doubtful; see the notes after them.", "structure": {"cell": {"a": 5.555, "b": 5.548, "c": 9.593, "beta": 125.12}, "sites": [["La", "4e", 0.257, 0.0227, 0.7509], ["Sc", "2a", 0, 0, 0], ["Al", "2d", 0.5, 0, 0.5], ["O", "4e", 0.1869, 0.0118, 0.2605], ["O", "4e", 0.2743, 0.7136, 0.0391], ["O", "4e", 0.3273, 0.2322, 0.0394]], "relaxed_in": "r²SCAN", "starting_structure": "a calculated one from the Alexandria database"}, "values": {"host_band_gap_eV": 5.91, "stable_charges": [1, 0, -1], "transition_levels": [{"charges": "+1/0", "above_valence_band_eV": 0.74, "below_conduction_band_eV": 5.17}, {"charges": "0/-1", "above_valence_band_eV": 0.83, "below_conduction_band_eV": 5.08, "kind": "hole localised at the defect"}], "formation_energy_with_fermi_level_at_valence_band_top_eV": {"+1": 2.07, "0": 2.81, "-1": 3.64}, "formation_energy_with_fermi_level_in_mid_gap_eV": 0.69, "growth_for_these_energies": {"favours_the_defect": "most", "chemical_potentials_from_elements_at_0_K_eV": {"Mg": -4.85, "La": -7.87}, "in_equilibrium_with": ["the phases into which the crystal would decompose, in its place", "O₂ gas at 1000 K and 1 bar", "solid LaScO₃ from the Materials Project", "solid MgO from the Materials Project", "solid Sc₂O₃ from the Materials Project"]}, "unpaired_electrons": {"+1": 0, "0": 1, "-1": 0}, "capture_of_a_carrier": {"charge_before": 0, "captures": "electron", "zero_phonon_line_eV": 5.08, "relaxation_energy_eV": 1.22, "mean_phonon_energy_meV": 60, "huang_rhys_factor": 20.2, "classical_barrier_to_nonradiative_capture_eV": 3.07, "emission_peak_if_radiative_eV": 3.86, "emission_width_at_300_K_eV": 0.7}}, "ground_state": {"method": "r²SCAN", "program": "our DFT code", "energy_above_hull_meV_per_atom": 17, "magnetic_order": "none"}, "notes_on_the_results": {"notes": ["Aligned by the mean electrostatic potential, HSE06's valence-band top lies 0.74 eV below r²SCAN's, and its conduction-band bottom 0.29 eV above r²SCAN's, whose gap is 4.88 eV with the supercell's settings. Unless it is said below, a deep level stays put while those edges move, so its depth changes by that edge's shift.", "At the level (0/−1) the hole is localised on a pair of O that were 2.63 Å apart. Its energy is taken from the orbital that it empties, in the distorted cell with that orbital filled, since r²SCAN would spread it out, and moves with the valence-band top from r²SCAN to HSE06.", "At a charge of −1, it has 4 O at 2.05 to 2.13 Å, where La had 8 O at 2.41 to 2.85 Å (of which 5 O are now 3.25 to 3.54 Å away), and lies 0.8 Å off the site. At a charge of +1, it has 7 O at 2.11 to 2.87 Å, where La had 8 O at 2.41 to 2.85 Å (of which 2 O are now 3.12 to 3.35 Å away), and lies 0.6 Å off the site, and one O atom has moved 1.4 Å towards the defect's site, and two O have formed a bond of 1.52 Å. At a charge of 0 the defect has the localised hole. It is shared by two O, which close from 2.63 to 2.34 Å and hold 49% and 29% of its orbital.", "These energies put the crystal 17 meV per atom above its competing phases of other formulas, which is within the functional's error, so it is taken as level with them, which narrows the chemical potentials' range or fixes them.", "At a charge of 0 the defect can capture an electron from the conduction-band bottom, which frees 5.08 eV. The atoms then move, by 2.8 amu^½ Å in mass-weighted distance, and give 1.22 eV to phonons, so the emission peaks at 3.86 eV. Of that relaxation, 0.34 eV is the correction for the cell's size, mostly for the ions' polarisation beyond it. The motion and its forces are only those within the cell. By the forces that set off that motion, the phonons' mean energy is 60 meV, and so the Huang–Rhys factor is 20. That makes the band 0.64 eV wide at half its height in the cold, and 0.70 eV at 300 K. The two states' parabolas cross 3.1 eV up, which is the classical barrier to capture without light. Any error in HSE06's gap passes into these energies. Stiff modes rule the phonons' mean energy, so the Huang–Rhys factor is a lower bound. The electron is taken from its band's edge, though by this method it first traps itself in this crystal, by 0.56 eV, which would lower the zero-phonon line by as much. In our tests in GaN, this method's emission peaks were 0.15 to 0.9 eV too low.", "Much of the conduction-band bottom lies on La, whose 4f levels r²SCAN misplaces, so the defect's levels are less sure than usual.", "By this method a hole also traps itself in the perfect crystal, by at least 0.32 eV, so no more than the rest of its depth binds it to the defect.", "O₂ is taken as no richer than at 1000 K and 1 bar, and all else is at 0 K. With the Fermi level less than 2.27 eV below the conduction-band bottom its energy is below zero, so it would form until it had pushed the Fermi level back.", "The charge 0 is stable by only 0.05 eV, which is within this method's error, so it may not be stable at all. This Mg has no valence electron left to give once the defect's charge is −1, so at +1 the further holes are on the host's atoms. Only the nearest neighbours are listed, so longer bonds may be left out. HSE06 often makes so wide a gap too narrow, by a few tenths of an eV or, in the widest, by over 2 eV, so levels may lie further from one edge or both than is given, and one just inside the true gap may be missed. The edges' error also passes into the formation energies of charged states, and of those with a shallow or localised carrier."]}, "run_times": {"this_property": ["Our DFT code, r²SCAN single point (20 atoms, 36 k-points): 9 s on 4 vCPUs (Intel Xeon).", "Our DFT code, HSE06 single point with band energies (20 atoms, 24 k-points, bands at 4 k-points): 1.7 min on 16 vCPUs (AMD EPYC).", "Our DFT code, r²SCAN single point with band energies (20 atoms, 72 k-points, bands at 4 k-points): 17 s on 4 vCPUs (Intel Xeon).", "Our DFT code, r²SCAN DFPT Γ-point phonons, permittivity and Born charges with their ground state (20 atoms, 36 k-points, further k-points of its own for the field's response): 44 s on 16 vCPUs (AMD EPYC).", "pydefect, finite-size charge corrections, 19 runs: 2 to 3 s each on 4 vCPUs, summing to 42 s.", "Its runs, timed or not, include those on the perfect crystal, and any on an element, but not those behind its hull of competing phases."]}}